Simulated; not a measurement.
{"formula": "MgZnW2N4", "space_group": "P-3m1", "property": "spin–orbit splittings at the band edges", "method": {"name": "r²SCAN with spin–orbit coupling", "program": "dft", "known_error": "In our tests on 11 semiconductors with no atom heavier than tellurium, r²SCAN's split-off energies were typically 5% under the measured ones (in Carrier and Wei, arXiv:cond-mat/0403409), while its gaps are usually too narrow, and its spin splittings have had only one test against measurement (Sakano et al., arXiv:1205.3005)."}, "notes": ["The bands, and so the gap, were made self-consistent with spin–orbit coupling, with no atom moved.", "The crystal has an inversion, which with time reversal keeps every level twofold, so no band's spins are split.", "Coordinates of k are in the reciprocal axes of the conventional cell."], "values": {"r²SCAN_gap_without_the_coupling_eV": 0.95, "r²SCAN_gap_with_the_coupling_eV": 0.93, "valence_top_at": "Γ", "conduction_bottom_at": "near k = (0.14, 0.14, 0)", "valence_spin_splitting_meV": 0, "valence_spin_splitting_coefficient_α_eV_Å": 0, "conduction_spin_splitting_meV": 0, "conduction_spin_splitting_coefficient_α_eV_Å": 0}, "structure": {"cell": {"a": 2.901, "c": 10.878}, "sites": [["Mg", "1a", 0, 0, 0], ["Zn", "1b", 0, 0, 0.5], ["W", "2c", 0, 0, 0.2502], ["N", "2d", "1/3", "2/3", 0.1293], ["N", "2d", "1/3", "2/3", 0.3696]], "relaxed_in": "r²SCAN", "starting_structure": "a calculated one from the Open Quantum Materials Database"}, "ground_state": {"method": "r²SCAN", "program": "dft", "energy_above_hull_meV_per_atom": 66, "magnetic_order": "none"}, "notes_on_the_results": {"notes": ["Without the coupling, neither edge is a threefold level that lies clear of the other bands, so no split-off energy is given.", "The remaining notes are on the crystal's structure and ground state.", "At its size, the gap in r²SCAN is typically 20 to 40% too narrow, by our tests, and can be under half the real one."]}, "run_times": {"this_property": ["r²SCAN+SOC single point with band energies (8 atoms, 225 k-points, with a search for the band edges over many further k-points): 10 s on 16 vCPUs (AMD EPYC)."]}}